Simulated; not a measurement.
{"formula": "Rb4OBr2", "space_group": "I4/mmm", "property": "effective masses", "method": {"name": "r²SCAN+rVV10 without spin–orbit coupling or phonons, as the bare bands' conductivity masses, averaged over each edge's carriers at 300 K", "program": "The DFT code and BoltzTraP2 26.3.1"}, "notes": ["A carrier's mass is the harmonic mean over directions.", "The distance to the next band is the least at one k-point, among the states within 0.1 eV of the edge.", "Values are capped at 50 mₑ. A heavier mass is only rough, and the interpolation's noise can make it far too light."], "caution": "Some of these results are doubtful; see the notes after them.", "structure": {"cell": {"a": 5.376, "c": 17.127}, "sites": [["Rb", "4c", 0, 0.5, 0], ["Rb", "4e", 0, 0, 0.1555], ["O", "2a", 0, 0, 0], ["Br", "4e", 0, 0, 0.3584]], "relaxed_in": "r²SCAN+rVV10", "starting_structure": "a measured one from the Crystallography Open Database"}, "values": {"electron_mass_mₑ": 0.41, "electron_masses_by_direction_mₑ": {"in the ab plane": 0.4, "along c": 0.45}, "electron_density_of_states_mass_mₑ": 0.41, "effective_density_of_conduction_states_at_300_K_per_cm3": 6.5e+18, "conduction_bottom_at": "Γ", "distance_to_the_next_conduction_band_eV": 1.59, "hole_mass_mₑ": 1.4, "hole_masses_by_direction_mₑ": {"in the ab plane": 0.94, "along c": "over 50"}, "hole_density_of_states_mass_mₑ": 5.9, "effective_density_of_valence_states_at_300_K_per_cm3": 3.6e+20, "valence_top_at": "Γ", "distance_to_the_next_valence_band_eV": 0.0}, "ground_state": {"method": "r²SCAN+rVV10", "program": "dft", "energy_above_hull_meV_per_atom": 17, "magnetic_order": "none"}, "notes_on_the_results": {"notes": ["Holes, whose edge lies at Γ: 0.94 mₑ in the ab plane and 290 along c, with a harmonic mean of 1.41. Their density-of-states mass, with all bands and valleys, is 5.86 mₑ. Two bands meet at the edge.", "The gap of these bands, 0.80 eV, is well under HSE06's with spin–orbit coupling, 1.71, so their edges may be other states than the real ones, or have other shapes.", "The remaining notes are on the crystal's structure and ground state.", "At its size, the gap in r²SCAN+rVV10 is typically 20 to 40% too narrow, by our tests, and can be under half the real one."], "on_the_method": {"known_error": "These bands' gap is far from HSE06's, which our tests don't cover, and a light band's mass can then be off by a factor of two or more."}}, "run_times": {"this_property": ["r²SCAN+rVV10 single point with band energies, 2 runs (7 atoms, 100 k-points): 7 s (bands at 1 k-point) and 10 s (bands at 30 k-points) on 4 vCPUs (AMD EPYC).", "r²SCAN+rVV10 single point with band energies, 5 runs (7 atoms, 100 k-points): from 6 s (bands at 127 k-points) to 10 s (bands at 320 k-points) on 16 vCPUs (AMD EPYC), summing to 37 s.", "BoltzTraP2, band interpolation and Boltzmann transport (7 atoms, 3 bands, 631 irreducible k-points): 18 s on 4 vCPUs (AMD EPYC).", "Together these used 12 vCPU-minutes."]}}